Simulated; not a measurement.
{"material": "amorphous Ge₁₂Sb₁₁Te₇₂Se₅", "family": "selector and phase-change alloys", "design": {"base": "Te", "second": "Se", "second_percent": 5, "third": "Sb", "third_percent": 11, "fourth": "Ge", "fourth_percent": 12}, "nominal_atomic_percent": {"Ge": 12.0, "Sb": 11.0, "Se": 5.0, "Te": 72.0}, "method": "One cell of this glass, which learned potentials quenched from the melt and DFT then relaxed. One cell's values scatter about the glass's. The melts were cooled under a load, which was chosen to bring six trial glasses near their measured densities. So fast a quench leaves more disorder than a real glass has, and the composition may really crystallise or unmix. VASP then calculated the cells in r²SCAN+rVV10 at one k-point, without spin. A cell counts as relaxed if no force is over 0.15 eV/Å. A learned potential proposes how the ions follow a strain or a field, and directions in which it slides are pinned. That can leave one cell's modulus a fifth too high. The moduli are Voigt's averages, an upper bound. Neighbours are counted within 0.4 Å of the sum of their covalent radii but not across four-membered rings, and their means are over the atoms. The mean bond length averages each kind of bond's median. The formation energy is from the elements' crystals and molecules, whose runs had their own cutoff and k-meshes, with no correction. The electrons' responses are plain r²SCAN's. The spectrum is of independent electrons on a finer mesh, with the empty bands raised by HSE06's shift. Tauc's line is fitted where α is 100,000 to 400,000 per cm. The index is at 1550 nm, from that spectrum alone. The index leaves out the defects' absorption, below the Tauc gap or under 0.25 eV in r²SCAN. A nearly gapless cell's index can be a fifth from the others'.", "check_against_measurements": {"summary": "Against measurements on chalcogenide films and glasses, this method's mean error, and its root-mean-square error in a change, were: density 3% low and 4% (32 cases, and 1 with no value); Young's modulus 14% low and 20% (32 cases); index 7% high and 11% (18 cases); dielectric constant κ 4% high and 24% (8 cases, and 2 with no value); Tauc gap 22% low and 29% (27 cases). Over amorphous materials of all sorts, they were 1% high and 2% for 50 bond lengths, and 1% high and 13% for 53 coordination numbers. Between like materials the Tauc gap did no better than predicting no change. There were too few cases to judge dielectric constant κ. No formation energy or thermal conductivity was compared.", "properties": {"density": {"bar": "met", "least_change_taken_as_resolved": "10%"}, "Young's modulus": {"bar": "missed, with an error in a change of 20%, against a bar of 13% and 44% for predicting no change", "least_change_taken_as_resolved": "22%"}, "refractive index": {"bar": "missed, with an error in a change of 11%, against a bar of 3.5% and 22% for predicting no change", "least_change_taken_as_resolved": "13%"}, "mean bond length": {"bar": "missed, with an error in a change of 2.7% among films, against a bar of 2% and 22% for predicting no change", "least_change_taken_as_resolved": "4%"}, "mean coordination number": {"bar": "missed, with an error in a change of 13% (15% among films), against a bar of 10% and 69% for predicting no change", "least_change_taken_as_resolved": "17%"}}, "failed": {"Tauc gap, between like materials": "an error in a change of 29%, against a bar of 9% and 24% for predicting no change"}}, "atoms_in_the_cell": {"Ge": 12, "Sb": 10, "Se": 5, "Te": 71}, "density_g_per_cm3": 5.549, "youngs_modulus_gpa": 21.23, "mean_coordination": 2.408, "mean_bond_length_angstrom": 2.747, "formation_energy_ev_per_atom": 0.044, "refractive_index": 4.343, "tauc_gap_ev": 0.646, "bulk_modulus_gpa": 16.094, "shear_modulus_gpa": 8.292, "hse06_gap_between_levels_at_gamma_ev": 0.514, "failures": ["It gave no response to a field. Its gap in r²SCAN is under 0.25 eV, which is too narrow for a finite field."], "structure_from_the_learned_potential": {"cubic_cell_side_angstrom": 14.988, "positions_angstrom": {"Ge": [[9.677, 14.793, 2.488], [9.247, 6.862, 12.573], [13.117, 8.533, 7.086], [2.148, 2.823, 0.043], [8.067, 2.837, 2.684], [7.48, 10.848, 11.833], [12.108, 12.218, 1.863], [3.523, 13.004, 4.888], [0.567, 3.83, 3.258], [5.306, 5.068, 12.511], [11.443, 10.473, 11.908], [14.767, 7.232, 10.975]], "Sb": [[7.026, 11.986, 2.912], [3.669, 11.782, 13.212], [0.415, 14.208, 12.353], [13.298, 1.663, 0.097], [5.964, 5.111, 5.821], [6.783, 14.464, 10.606], [14.47, 7.537, 3.496], [0.575, 6.237, 14.721], [1.79, 11.622, 9.726], [1.011, 5.264, 6.57]], "Se": [[1.399, 1.9, 2.124], [8.026, 0.9, 1.215], [2.827, 5.064, 0.434], [10.218, 13.21, 0.831], [9.534, 11.722, 10.993]], "Te": [[6.216, 11.11, 9.533], [11.02, 7.886, 10.923], [3.363, 13.596, 10.969], [1.445, 14.52, 5.216], [0.035, 4.899, 9.739], [12.927, 6.92, 12.791], [4.099, 7.052, 8.834], [0.688, 12.005, 1.35], [12.371, 4.254, 9.485], [6.457, 12.541, 13.662], [8.793, 13.576, 4.602], [4.406, 2.878, 4.24], [12.713, 14.482, 13.37], [10.311, 10.07, 14.363], [14.525, 2.869, 5.399], [13.721, 5.035, 1.826], [2.323, 13.849, 14.978], [11.746, 8.271, 2.963], [5.417, 10.174, 0.651], [5.608, 1.652, 9.231], [9.871, 4.405, 1.292], [11.73, 1.277, 3.272], [2.372, 0.601, 7.641], [4.249, 1.334, 14.515], [14.847, 1.144, 8.646], [12.723, 13.359, 6.137], [4.504, 7.814, 1.925], [12.483, 2.065, 11.253], [9.837, 6.231, 7.126], [14.283, 13.662, 9.73], [11.297, 0.771, 6.091], [9.914, 7.318, 0.065], [11.606, 10.813, 4.03], [13.06, 10.646, 0.041], [2.267, 5.677, 4.009], [9.488, 4.32, 5.01], [6.434, 2.937, 13.582], [3.296, 1.96, 10.755], [1.116, 8.545, 1.212], [8.951, 0.826, 11.803], [13.91, 14.022, 2.438], [5.723, 3.939, 1.988], [11.021, 3.125, 14.048], [6.964, 6.901, 2.971], [7.258, 7.245, 7.405], [8.383, 9.219, 3.611], [11.364, 11.902, 8.09], [14.809, 9.866, 5.57], [4.923, 12.84, 7.021], [2.885, 10.622, 3.946], [1.958, 7.703, 12.288], [6.683, 10.835, 5.482], [2.911, 4.59, 11.572], [6.762, 5.198, 10.284], [3.961, 4.47, 7.724], [0.227, 2.81, 13.238], [6.352, 0.927, 4.812], [8.936, 4.304, 11.875], [4.039, 9.756, 10.639], [10.463, 0.511, 9.451], [8.115, 14.389, 8.138], [7.138, 8.118, 11.558], [7.712, 3.042, 6.78], [13.923, 9.284, 9.511], [13.211, 6.081, 6.165], [4.955, 14.145, 2.968], [5.529, 7.402, 13.952], [10.618, 9.391, 7.101], [1.734, 8.226, 7.308], [0.479, 11.304, 12.246], [4.098, 9.086, 5.906]]}}, "structure_relaxed_by_dft": {"cubic_cell_side_angstrom": 15.117, "positions_angstrom": {"Ge": [[9.774, 14.866, 2.694], [9.282, 7.224, 12.696], [13.199, 8.641, 7.163], [2.019, 2.847, 0.141], [8.197, 2.79, 2.954], [8.032, 11.241, 11.744], [12.161, 12.321, 1.961], [3.314, 12.945, 4.936], [0.572, 3.892, 3.396], [5.154, 5.219, 12.9], [11.872, 10.482, 12.142], [14.9, 7.062, 11.012]], "Sb": [[7.133, 12.306, 2.703], [3.351, 11.856, 12.926], [0.199, 14.091, 12.222], [13.301, 1.564, 0.078], [5.935, 5.157, 6.195], [6.587, 14.902, 10.409], [14.788, 7.635, 3.423], [0.602, 6.319, 14.682], [2.584, 11.753, 8.848], [0.958, 5.383, 6.672]], "Se": [[1.287, 1.937, 2.235], [8.004, 0.805, 1.526], [2.753, 5.07, 0.457], [10.4, 13.491, 0.88], [10.209, 12.059, 11.243]], "Te": [[6.84, 11.64, 9.392], [11.199, 8.016, 11.037], [3.166, 13.765, 10.79], [1.427, 14.743, 5.228], [15.093, 4.735, 9.714], [13.008, 6.811, 12.803], [3.892, 7.391, 9.028], [0.788, 12.258, 1.437], [12.408, 4.325, 9.326], [6.777, 12.64, 13.65], [9.009, 13.425, 4.731], [4.424, 2.739, 4.64], [12.673, 14.643, 13.329], [10.504, 10.204, 14.555], [14.814, 2.943, 5.64], [13.859, 5.189, 2.05], [2.262, 14.025, 14.896], [12.026, 8.325, 2.917], [5.918, 10.631, 0.271], [5.321, 1.767, 8.788], [9.89, 4.375, 1.418], [11.741, 1.287, 3.6], [2.223, 0.525, 7.756], [4.204, 1.376, 14.893], [14.919, 1.069, 9.004], [13.071, 12.979, 5.981], [4.723, 7.735, 1.671], [12.446, 2.141, 11.22], [9.791, 6.299, 7.309], [14.161, 13.625, 9.63], [11.583, 0.319, 6.165], [10.132, 7.456, 0.068], [11.231, 10.795, 3.987], [13.204, 10.882, 0.08], [2.373, 5.661, 4.063], [9.42, 4.476, 5.169], [6.309, 3.168, 14.138], [3.812, 1.945, 11.184], [1.12, 8.611, 1.069], [8.599, 1.333, 11.724], [14.064, 14.028, 2.627], [5.704, 3.798, 2.315], [10.892, 2.927, 14.38], [6.879, 6.539, 2.937], [7.235, 7.421, 7.517], [8.572, 9.068, 3.248], [11.587, 11.982, 8.142], [14.732, 10.136, 5.652], [4.692, 12.627, 7.107], [2.743, 10.67, 3.679], [1.926, 7.61, 12.404], [6.853, 10.462, 4.845], [2.905, 4.497, 11.695], [6.637, 5.321, 10.701], [3.858, 4.688, 8.07], [0.115, 2.761, 13.464], [6.426, 0.896, 5.272], [8.934, 4.688, 12.076], [4.264, 10.135, 10.474], [10.527, 0.58, 9.87], [8.291, 13.961, 8.392], [7.479, 8.665, 11.414], [7.746, 3.105, 7.139], [14.397, 9.178, 9.514], [13.317, 6.237, 6.17], [5.001, 14.225, 3.295], [5.504, 7.648, 14.091], [10.671, 9.418, 7.294], [1.881, 8.609, 7.341], [0.568, 11.255, 12.511], [3.973, 8.873, 5.438]]}}, "run_times": ["melt and quench on a learned NEP in LAMMPS, and an anneal on PET-MAD-S 1.6, 6 runs (97 to 102 atoms): 1,021 to 1,073 s each on 4 vCPUs (AMD EPYC).", "r²SCAN+rVV10 relaxation in VASP, 6 runs (97 to 102 atoms): 1,397 to 2,239 s each on 16 vCPUs (AMD EPYC, Intel Xeon).", "a step, with no result, 4 runs: 72 to 144 s each on 16 vCPUs (AMD EPYC, Intel Xeon).", "r²SCAN+rVV10 elastic constants in VASP, 6 runs (97 to 102 atoms): 937 to 1,621 s each on 16 vCPUs (AMD EPYC, Intel Xeon).", "HSE06 levels in VASP, 4 runs (97 to 102 atoms): 175 to 255 s each on 16 vCPUs (AMD EPYC, Intel Xeon).", "r²SCAN optical spectrum in VASP, 4 runs (97 to 102 atoms): 521 to 841 s each on 16 vCPUs (AMD EPYC)."]}